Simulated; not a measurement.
{"material": "amorphous SiO₂/largely crystalline HfO₂ with an oxide layer of 75% Ta and 25% Dy", "family": "dipole layers between amorphous silica and largely crystalline hafnia", "design": {"dopant": "Dy", "codopant": "Ta", "share": 75}, "added_cations_1e14_per_cm2": {"Dy": 1.81, "Ta": 5.44}, "method": "Learned potentials made this structure. NEP89 quenched the two films, and PET-MAD relaxed them, and then, with every mass set to 25 u, melted the middle of the stack at 5000 K, held it at 3200 K for 4.5 ps, cooled it to 1400 K in 9 ps and then to 100 K, and relaxed it. r²SCAN in our DFT code at 500 eV (PAW, Γ point, dipole correction) then relaxed it for up to 12 steps, towards 0.12 eV/Å. Atoms tagged 0 stayed where the potentials put them, and those tagged 2 moved as one body. The undoped stacks' and crystalline oxides' values were calculated beforehand in our DFT code, with the same PAW files. A threshold shift is the vacuum step of a blank, which is the same stack with a layer of HfO₂, less this stack's. The learned potential is poor for open 4f shells, so it melted Y in place of Dy, and only the DFT relaxation tells the two apart. There Dy is trivalent, with its 4f electrons held in the core, so their levels are left out of the gap.", "check_against_measurements": "This method missed its check: for six elements, differences between mean shifts were 0.32 V off, where 0.25 was allowed and predicting no change gives 0.44. That supports a large change's direction, and not its size. The other quantities are unchecked. Measured with Dy alone, in other stacks: about −0.25 V from a 1 nm cap, of which an unknown share reached the interface (Van Elshocht et al., Journal of Vacuum Science and Technology B 27, 209, 2009).", "limits": "There is no silicon channel, gate metal or fixed charge, and the layer was put at the interface by hand. The potentials have no explicit long-range electrostatics. PET-MAD's energies favour large dipoles more than r²SCAN's do, so it probably exaggerates differences between layers. The slab's free faces can set its gap. The melt's height is fixed by an assumed volume for each oxide, which the added thickness mostly repeats.", "note": "This is one small glass. Its step scatters from glass to glass by 0.6 to 1.2 V, depending on the layer, so only the mean of many is a prediction. A state's shares are as our DFT code divides it among the atoms, and another division would give other shares.", "caution": "Some of these results are doubtful; see the notes after them.", "zero_of_the_shifts": "The blank only adds HfO₂ to HfO₂, which should shift nothing, yet its vacuum step lies 0.26 ± 0.05 V from that of the stack with no layer, for an unknown cause. So the zero of these shifts is unsure by about that much, and those from the blank were mostly more negative than the measured ones. This layer's mean shift is negative from the blank and positive from the stack with no layer, so the calculation doesn't show which way it moves a threshold.", "threshold_shift_of_all_cells_V": {"mean": -0.129, "standard_error": 0.079, "cells": 127, "mean_from_the_stack_with_no_layer": 0.136}, "r2SCAN": {"vacuum_step_hafnia_less_silica_eV": -2.293, "slab_gap_eV": 3.987, "highest_filled_state_shares": {"Si": 0.04, "O": 0.95, "Hf": 0.0, "Ta": 0.0, "Dy": 0.01}, "lowest_empty_state_shares": {"Si": 0.0, "O": 0.39, "Hf": 0.6, "Ta": 0.01, "Dy": 0.0}, "threshold_shift_V": 0.767, "largest_force_left_eV_per_angstrom": 0.036, "dopants": {"Dy": {"effective_coordination_number": 6.22, "oxygen_bond_angstrom": 2.304, "share_of_its_oxygens_on_Si": 0.55, "share_of_its_oxygens_on_Hf": 0.27}, "Ta": {"effective_coordination_number": 5.23, "oxygen_bond_angstrom": 1.954, "share_of_its_oxygens_on_Si": 0.21, "share_of_its_oxygens_on_Hf": 0.62}}, "Si_O_Si_bridges": 43, "oxygens_on_one_Si": 10, "O_O_bonds": 0}, "structure_from_the_learned_potentials": {"cell_angstrom": [10.5, 10.5, 30.0], "elements": "Si Si O O Si O Si O Si Si O O O O O O Si O O Si O O Si O O O O O Si O O O O Si O O Si Si O O Si O Si Si O O Si Si O O O O O O Si O O O O O O O Si O O Si O Si Si O O Si O O O Hf Hf O Hf Hf O Hf Hf O O O O O O Hf O O O O O O O O O Hf Hf O O O Hf Hf O O O Hf O O O O Hf O Hf O O Hf Hf O Hf Hf Hf Hf O O O O O Hf O Hf O O O O O Hf O O O Hf O O Ta Ta O O O Dy Ta O O Dy O O O O Ta O O O Ta O O O O Ta", "tags": "10101111000111100010000110110000000110011110001110101001110001100001000111221222111212212211122122212112111212222121112212112121112222112121112211111111111111111111111111", "positions_angstrom": [[9.19, 8.4, 12.252], [3.743, 7.962, 6.328], [1.639, 9.911, 14.525], [6.683, 7.696, 8.223], [8.95, 5.953, 14.066], [1.314, 7.868, 9.646], [6.28, 8.451, 11.454], [2.712, 5.622, 9.366], [7.82, 4.75, 7.381], [2.595, 2.684, 7.657], [5.491, 1.182, 6.494], [4.335, 0.891, 10.804], [3.155, 2.521, 12.37], [4.041, 0.313, 13.404], [6.162, 9.66, 10.368], [7.615, 5.301, 8.899], [2.109, 6.927, 8.637], [10.08, 1.79, 8.494], [6.246, 7.008, 10.637], [6.416, 6.373, 9.107], [4.412, 10.348, 8.456], [3.906, 3.559, 7.976], [4.159, 0.345, 6.92], [7.609, 8.704, 12.345], [7.513, 5.193, 13.85], [9.396, 4.462, 7.218], [5.407, 4.636, 15.564], [5.979, 10.169, 14.802], [6.806, 7.455, 6.611], [1.114, 6.364, 7.505], [6.284, 1.548, 8.991], [2.072, 2.208, 9.094], [2.573, 7.153, 5.476], [4.028, 4.717, 9.097], [5.128, 5.672, 8.444], [10.099, 9.556, 12.95], [10.499, 8.808, 9.492], [6.64, 1.864, 7.425], [7.368, 5.939, 6.356], [8.852, 6.944, 15.326], [0.858, 0.031, 13.223], [7.718, 5.942, 17.387], [4.779, 9.468, 13.955], [9.496, 8.738, 6.683], [3.752, 9.564, 6.028], [1.523, 3.654, 6.984], [3.374, 0.931, 12.075], [0.662, 1.498, 9.65], [4.41, 4.097, 10.54], [0.493, 5.216, 5.288], [6.726, 2.731, 14.277], [6.892, 3.44, 7.148], [1.951, 0.134, 11.987], [9.544, 8.254, 8.244], [1.056, 6.641, 5.913], [9.529, 8.441, 10.701], [0.57, 10.327, 9.587], [0.317, 2.224, 11.023], [3.296, 7.754, 7.892], [2.926, 1.389, 6.767], [8.011, 1.134, 7.028], [2.677, 4.991, 17.057], [6.181, 4.304, 14.176], [10.473, 7.84, 5.731], [5.292, 7.533, 5.995], [9.605, 1.288, 7.0], [10.063, 10.273, 6.618], [5.349, 0.368, 9.66], [0.107, 3.94, 6.28], [7.954, 8.522, 6.141], [10.096, 2.412, 5.891], [3.797, 4.062, 12.056], [5.758, 7.625, 19.059], [0.597, 2.425, 21.086], [1.932, 4.02, 22.895], [8.652, 0.518, 24.277], [7.152, 2.181, 19.188], [4.65, 7.524, 22.702], [3.405, 0.521, 24.286], [6.066, 2.27, 23.176], [5.787, 9.28, 21.086], [1.689, 9.037, 18.972], [4.478, 3.594, 16.972], [9.903, 4.023, 22.691], [2.182, 7.544, 17.496], [9.902, 0.521, 22.695], [4.701, 2.274, 24.653], [8.65, 2.098, 20.654], [4.651, 0.524, 22.699], [0.819, 5.771, 23.177], [10.456, 8.817, 16.304], [8.013, 8.876, 17.272], [8.375, 0.634, 18.647], [9.9, 7.522, 22.692], [1.931, 7.522, 22.897], [5.866, 0.417, 19.08], [9.949, 2.273, 24.651], [7.509, 9.272, 24.701], [7.508, 5.766, 24.706], [7.184, 9.258, 19.198], [6.066, 9.271, 23.179], [2.828, 2.469, 17.792], [3.38, 2.137, 20.591], [2.258, 2.271, 24.712], [9.67, 7.453, 20.656], [9.892, 0.422, 20.433], [2.742, 4.412, 19.844], [2.26, 9.271, 24.711], [0.613, 9.122, 21.006], [3.404, 7.521, 24.288], [7.181, 0.52, 22.885], [4.651, 4.028, 22.701], [1.931, 0.521, 22.898], [3.406, 9.516, 20.068], [0.818, 2.27, 23.18], [5.361, 4.219, 18.796], [7.02, 5.773, 19.295], [5.492, 5.778, 20.958], [9.95, 9.267, 24.651], [8.655, 7.517, 24.278], [9.592, 4.003, 20.586], [7.508, 2.268, 24.7], [4.605, 0.488, 20.605], [4.454, 7.691, 20.55], [0.817, 9.27, 23.18], [1.587, 5.796, 18.745], [7.181, 4.021, 22.886], [1.353, 0.726, 19.461], [6.347, 2.394, 17.244], [8.24, 7.443, 19.2], [7.178, 7.518, 22.893], [3.404, 4.02, 24.288], [9.95, 5.768, 24.648], [8.654, 4.018, 24.276], [0.454, 5.752, 20.96], [8.38, 5.723, 20.882], [4.701, 5.771, 24.663], [0.093, 5.698, 16.991], [2.258, 5.771, 24.708], [4.49, 3.95, 20.609], [2.689, 7.12, 19.875], [0.441, 3.878, 18.977], [4.703, 9.273, 24.657], [6.064, 5.768, 23.184], [8.031, 3.987, 19.15], [5.885, 2.351, 20.917], [6.368, 1.403, 15.543], [1.826, 2.542, 19.421], [5.139, 8.566, 12.635], [9.384, 6.886, 12.804], [8.504, 9.398, 20.724], [0.897, 3.421, 12.748], [9.516, 10.405, 16.99], [2.37, 9.985, 17.153], [2.47, 4.884, 12.323], [2.106, 1.43, 15.734], [10.211, 4.899, 14.258], [10.25, 9.743, 18.686], [1.9, 3.556, 14.944], [0.141, 7.304, 18.855], [1.322, 5.209, 15.621], [3.872, 8.654, 15.025], [0.612, 1.508, 13.799], [0.196, 1.27, 16.752], [9.072, 7.194, 17.194], [5.103, 4.352, 12.978], [8.093, 0.777, 15.954], [4.418, 1.942, 15.747], [1.802, 6.838, 14.89], [2.128, 8.56, 15.859]]}, "structure_after_r2SCAN": {"cell_angstrom": [10.5, 10.5, 30.0], "elements": "Si Si O O Si O Si O Si Si O O O O O O Si O O Si O O Si O O O O O Si O O O O Si O O Si Si O O Si O Si Si O O Si Si O O O O O O Si O O O O O O O Si O O Si O Si Si O O Si O O O Hf Hf O Hf Hf O Hf Hf O O O O O O Hf O O O O O O O O O Hf Hf O O O Hf Hf O O O Hf O O O O Hf O Hf O O Hf Hf O Hf Hf Hf Hf O O O O O Hf O Hf O O O O O Hf O O O Hf O O Ta Ta O O O Dy Ta O O Dy O O O O Ta O O O Ta O O O O Ta", "tags": "10101111000111100010000110110000000110011110001110101001110001100001000111221222111212212211122122212112111212222121112212112121112222112121112211111111111111111111111111", "positions_angstrom": [[9.247, 8.32, 12.232], [3.743, 7.962, 6.328], [1.776, 9.658, 14.443], [6.683, 7.696, 8.223], [9.141, 5.817, 13.988], [1.32, 7.857, 9.655], [6.36, 8.432, 11.397], [2.714, 5.62, 9.371], [7.82, 4.75, 7.381], [2.595, 2.684, 7.657], [5.491, 1.182, 6.494], [4.468, 0.76, 10.859], [3.234, 2.412, 12.314], [4.051, 0.258, 13.481], [6.306, 9.621, 10.281], [7.615, 5.301, 8.899], [2.109, 6.927, 8.637], [10.08, 1.79, 8.494], [6.27, 6.979, 10.636], [6.416, 6.373, 9.107], [4.412, 10.348, 8.456], [3.906, 3.559, 7.976], [4.159, 0.345, 6.92], [7.664, 8.607, 12.348], [7.709, 5.056, 13.762], [9.396, 4.462, 7.218], [5.658, 4.457, 15.501], [6.18, 10.077, 14.651], [6.806, 7.455, 6.611], [1.114, 6.364, 7.505], [6.284, 1.548, 8.991], [2.072, 2.208, 9.094], [2.573, 7.153, 5.476], [4.028, 4.717, 9.097], [5.128, 5.672, 8.444], [10.166, 9.464, 12.94], [10.51, 8.795, 9.477], [6.64, 1.864, 7.425], [7.368, 5.939, 6.356], [9.074, 6.764, 15.282], [0.99, -0.146, 13.186], [8.02, 5.682, 17.331], [4.906, 9.416, 13.898], [9.496, 8.738, 6.683], [3.752, 9.564, 6.028], [1.523, 3.654, 6.984], [3.454, 0.814, 12.075], [0.676, 1.463, 9.627], [4.436, 4.074, 10.524], [0.493, 5.216, 5.288], [7.004, 2.587, 14.195], [6.892, 3.44, 7.148], [2.06, -0.024, 11.928], [9.544, 8.254, 8.244], [1.056, 6.641, 5.913], [9.538, 8.426, 10.68], [0.594, 10.305, 9.544], [0.355, 2.121, 11.036], [3.296, 7.754, 7.892], [2.926, 1.389, 6.767], [8.011, 1.134, 7.028], [2.952, 4.797, 16.962], [6.401, 4.136, 14.093], [10.473, 7.84, 5.731], [5.292, 7.533, 5.995], [9.605, 1.288, 7.0], [10.063, 10.273, 6.618], [5.415, 0.314, 9.635], [0.107, 3.94, 6.28], [7.954, 8.522, 6.141], [10.096, 2.412, 5.891], [3.914, 3.954, 12.061], [6.035, 7.379, 18.969], [0.895, 2.204, 20.999], [2.217, 3.782, 22.808], [8.936, 0.281, 24.19], [7.442, 1.947, 19.109], [4.935, 7.286, 22.614], [3.69, 0.283, 24.199], [6.351, 2.032, 23.089], [6.078, 9.04, 20.996], [1.98, 8.822, 18.883], [4.735, 3.412, 16.898], [10.187, 3.785, 22.604], [2.456, 7.341, 17.426], [10.186, 0.284, 22.608], [4.986, 2.036, 24.566], [8.941, 1.86, 20.575], [4.936, 0.286, 22.612], [1.103, 5.533, 23.09], [10.709, 8.581, 16.252], [8.273, 8.644, 17.215], [8.664, 0.402, 18.569], [10.185, 7.284, 22.604], [2.216, 7.285, 22.809], [6.151, 0.185, 18.993], [10.234, 2.035, 24.564], [7.794, 9.034, 24.613], [7.793, 5.529, 24.618], [7.457, 9.02, 19.117], [6.351, 9.033, 23.092], [3.075, 2.254, 17.674], [3.68, 1.892, 20.456], [2.543, 2.033, 24.625], [9.952, 7.216, 20.574], [10.18, 0.182, 20.345], [3.026, 4.173, 19.752], [2.544, 9.034, 24.624], [0.9, 8.887, 20.924], [3.688, 7.283, 24.201], [7.465, 0.283, 22.798], [4.936, 3.79, 22.614], [2.216, 0.283, 22.811], [3.707, 9.279, 19.966], [1.103, 2.033, 23.093], [5.647, 4.004, 18.727], [7.306, 5.527, 19.219], [5.78, 5.54, 20.885], [10.235, 9.029, 24.564], [8.94, 7.279, 24.19], [9.886, 3.767, 20.498], [7.792, 2.03, 24.613], [4.893, 0.249, 20.513], [4.745, 7.451, 20.456], [1.102, 9.032, 23.092], [1.884, 5.578, 18.649], [7.466, 3.783, 22.799], [1.636, 0.497, 19.387], [6.62, 2.196, 17.177], [8.51, 7.212, 19.138], [7.462, 7.281, 22.806], [3.688, 3.783, 24.2], [10.234, 5.53, 24.561], [8.939, 3.78, 24.189], [0.744, 5.515, 20.888], [8.668, 5.485, 20.807], [4.985, 5.534, 24.576], [0.37, 5.488, 16.902], [2.542, 5.534, 24.62], [4.77, 3.715, 20.524], [2.983, 6.88, 19.793], [0.718, 3.655, 18.886], [4.987, 9.035, 24.57], [6.348, 5.53, 23.097], [8.321, 3.743, 19.078], [6.17, 2.116, 20.835], [6.649, 1.256, 15.455], [2.106, 2.316, 19.31], [5.176, 8.602, 12.517], [9.504, 6.804, 12.75], [8.79, 9.168, 20.637], [1.024, 3.262, 12.731], [9.776, 10.187, 16.918], [2.618, 9.781, 17.072], [2.609, 4.771, 12.438], [2.382, 1.206, 15.626], [10.418, 4.782, 14.171], [10.539, 9.505, 18.61], [2.091, 3.329, 14.906], [0.407, 7.056, 18.777], [1.571, 5.012, 15.52], [4.095, 8.532, 14.982], [0.832, 1.33, 13.791], [0.469, 1.032, 16.683], [9.343, 6.972, 17.142], [5.279, 4.142, 12.93], [8.352, 0.553, 15.876], [4.703, 1.786, 15.676], [2.071, 6.646, 14.813], [2.348, 8.356, 15.779]]}, "notes_on_the_results": {"known_limit": "Where our DFT code holds a lanthanide's 4f shell in the core, it uses pslibrary's PAW files with an added f projector. That projector was set by agreement with VASP, so a repeat in VASP isn't wholly independent. "}, "run_times": ["melt and quench of 2 cells with the learned potential PET-MAD, 64 runs (170 atoms): 2,599 to 6,915 s each on 4 vCPUs (AMD EPYC, Intel Xeon).", "r²SCAN relaxation in our DFT code, 128 runs (170 atoms): 125 to 1,267 s each on 16 vCPUs (AMD EPYC, Intel Xeon).", "HSE06 single point in our DFT code, 4 runs (170 atoms): 543 to 1,200 s each on 16 vCPUs (AMD EPYC, Intel Xeon)."]}